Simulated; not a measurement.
{"formula": "BaUTiO6", "space_group": "P2_1/c", "property": "elastic stiffness", "method": {"name": "r²SCAN, from the stresses under strains of about 1% with the atoms relaxed, at 0 K", "program": "dft", "known_error": "In our tests of r²SCAN on semiconductors and insulators without moments, the bulk modulus was typically 6% from the measured one (167 crystals), and the shear modulus 4%, mostly too high (57)."}, "notes": ["The constants are the independent ones, in Voigt's notation, with x along a and y in the plane of a and b.", "The first three moduli are a polycrystal's, as Hill's means of Reuss's and Voigt's bounds, and they give the sound speeds and the Debye temperature. The hydrostatic bulk modulus is a single crystal's, in the limit of zero pressure. The minimum conductivity is Cahill's estimate of what vibrations alone would carry in the same solid fully disordered, at high temperature, and isn't the crystal's.", "An elastically stable crystal can still have unstable vibrations.", "The values leave out spin–orbit coupling.", "The remaining notes are on the crystal's structure and ground state.", "Where empty 5f levels set the gap, that in r²SCAN can be far narrower than a hybrid functional's, and we haven't tested it against measurement.", "With spin–orbit coupling a gap in r²SCAN is usually too narrow, so it needn't be nearer the real one than the gap without."], "caution": "The crystal's structure or ground state is in some doubt; see the notes after the results.", "structure": {"cell": {"a": 6.489, "b": 8.605, "c": 10.25, "beta": 103.37}, "sites": [["Ba", "4e", 0.0374, 0.2335, 0.3418], ["U", "4e", 0.4764, 0.0178, 0.178], ["Ti", "4e", 0.3857, 0.6515, 0.951], ["O", "4e", 0.1214, 0.6613, 0.9475], ["O", "4e", 0.1861, 0.0418, 0.1271], ["O", "4e", 0.2332, 0.0099, 0.7635], ["O", "4e", 0.4169, 0.7151, 0.7774], ["O", "4e", 0.4266, 0.0612, 0.3875], ["O", "4e", 0.4903, 0.1509, 0.9868]], "relaxed_in": "r²SCAN", "starting_structure": "a measured one from the Crystallography Open Database"}, "values": {"bulk_modulus_GPa": 77.2, "shear_modulus_GPa": 32.2, "young_modulus_GPa": 84.8, "poisson_ratio": 0.32, "elastically_stable": true, "elastic_constants_GPa": {"C11": 91.4, "C12": 66.9, "C13": 50.1, "C22": 155, "C23": 75.9, "C33": 139, "C44": 40.5, "C55": 28.1, "C66": 37.6, "C15": -9.5, "C25": -15.3, "C35": -27.4, "C46": -2.9}, "density_g_per_cm3": 6.19, "hydrostatic_bulk_modulus_GPa": 68.6, "bulk_modulus_bounds_GPa": [68.6, 85.7], "shear_modulus_bounds_GPa": [30.3, 34.1], "universal_anisotropy_index": 0.88, "bulk_over_shear_modulus": 2.4, "young_moduli_along_x_y_z_GPa": [59.6, 92.7, 83.2], "linear_compressibilities_along_x_y_z_per_TPa": [8.01, 1.22, 5.33], "longitudinal_sound_speed_km_per_s": 4.4, "transverse_sound_speed_km_per_s": 2.28, "mean_sound_speed_km_per_s": 2.55, "debye_temperature_K": 305, "minimum_lattice_thermal_conductivity_W_per_m_K": 0.8}, "ground_state": {"method": "r²SCAN", "program": "dft", "energy_above_hull_meV_per_atom": 0, "magnetic_order": "none"}, "notes_on_the_results": {"notes": ["The remaining notes are on the crystal's structure and ground state.", "The ground state's band edges weren't searched for again with spin–orbit coupling, so its gap with that may be too wide."]}, "run_times": {"this_property": ["r²SCAN relaxation in a fixed cell for the elastic constants, 9 runs (36 atoms, 36 k-points): from 35 s (4 steps) to 59 s (6 steps) on 16 vCPUs (AMD EPYC), summing to 7.0 min."]}}